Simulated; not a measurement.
{"formula": "Mn3Zn5", "space_group": "Cmmm", "property": "electric field gradients and quadrupole couplings", "method": {"name": "r²SCAN", "program": "dft", "known_error": "In our tests on 74 crystals, none a known magnet or with a U, 83 quadrupole couplings lay typically 10% from the measured ones, but small ones can be far off, and in four salts with nearly degenerate d orbitals Fe's Mössbauer splittings were mostly 1.6 to 3 times too large."}, "notes": ["The gradients are for atoms at rest. Vzz is the tensor's principal value of largest size. A coupling is the size of eQVzz/h, for the isotope's tabulated quadrupole moment Q (Stone, IAEA, INDC(NDS)-0833, 2021). A site's number counts its element's sites in the structure's order.", "The remaining notes are on the crystal's structure and ground state.", "r²SCAN can give a metal moments that are too large, or that the real one lacks, and can choose the wrong order.", "r²SCAN's large moments on Mn made several metals' volumes over 5% too large in our tests."], "caution": "Some of these results are doubtful; see the notes after them.", "values": {"sites": {"Mn1": {"Vzz_1e21_V_per_m2": 2.51, "asymmetry": 0.77, "Vzz_axis": "along a", "isotope": "55Mn", "quadrupole_coupling_size_MHz": 20.1, "highest_NQR_line_MHz": 5.51}, "Mn2": {"Vzz_1e21_V_per_m2": 1.9, "asymmetry": 0.35, "Vzz_axis": "along a", "isotope": "55Mn", "quadrupole_coupling_size_MHz": 15.2, "highest_NQR_line_MHz": 4.45}, "Zn1": {"Vzz_1e21_V_per_m2": 2.64, "asymmetry": 0.06, "isotope": "67Zn", "quadrupole_coupling_size_MHz": 7.78, "highest_NQR_line_MHz": 2.33}, "Zn2": {"Vzz_1e21_V_per_m2": -3.24, "asymmetry": 0.39, "isotope": "67Zn", "quadrupole_coupling_size_MHz": 9.57, "highest_NQR_line_MHz": 2.79}, "Zn3": {"Vzz_1e21_V_per_m2": 2.88, "asymmetry": 0.55, "isotope": "67Zn", "quadrupole_coupling_size_MHz": 8.51, "highest_NQR_line_MHz": 2.42}}}, "structure": {"cell": {"a": 7.604, "b": 7.902, "c": 3.749}, "sites": [["Mn", "2a", 0, 0, 0], ["Mn", "4j", 0, 0.2543, 0.5], ["Zn", "2b", 0.5, 0, 0], ["Zn", "4e", 0.25, 0.25, 0], ["Zn", "4h", 0.246, 0, 0.5]], "relaxed_in": "r²SCAN", "starting_structure": "a calculated one from the Alexandria database"}, "ground_state": {"method": "r²SCAN", "program": "dft", "energy_above_hull_meV_per_atom": 22, "magnetic_order": "ferrimagnetic", "kind_of_order_is_decided_in_this_method": false}, "notes_on_the_results": {"notes": ["By Löwdin's projections, Mn1's d orbitals hold 5.73 electrons, and dxy + dx²−y² − (dxz + dyz)/2 − dz² is +0.06, with z along the axis of Vzz; Mn2's d orbitals hold 5.83 electrons, and dxy + dx²−y² − (dxz + dyz)/2 − dz² is +0.05, with z along the axis of Vzz. These counts move charge from anions to cations, so they compare only between sites with like neighbours, and to about 0.03 electron. A positive imbalance makes Vzz more positive, but uneven p orbitals, which aren't counted, often outweigh it.", "At Zn1, Zn2 and Zn3, a coarser mesh of k-points may change the gradient by up to a quarter, or by 0.04 × 10²¹ V/m² where it is small.", "The gradients are those of the magnetic state, whose order, uneven filling of the orbitals or slight distortion can give a site a gradient or an asymmetry that the structure's symmetry forbids. Where it makes a site's atoms differ, the largest is given. Vzz runs from +0.91 to +1.90 at Mn2. An NQR line leaves out the hyperfine field of that order, which would split it.", "The remaining notes are on the crystal's structure and ground state.", "The magnetic order is undecided, since the lowest states are too close to rank with confidence.", "A non-collinear magnetic order, of which none was calculated, is likely to be lower.", "In its magnetic order, a distortion shifts atoms by up to 0.05 Å, which is averaged out in the structure that is given."]}, "run_times": {"this_property": ["r²SCAN single point with electric field gradients, 2 runs (8 atoms, spin-polarised): 73 s (1,728 k-points) and 2.6 min (3,584 k-points) on 16 vCPUs (AMD EPYC).", "r²SCAN single point (8 atoms, 800 k-points, spin-polarised): 60 s on 16 vCPUs (AMD EPYC).", "Together these used 77 vCPU-minutes."]}}